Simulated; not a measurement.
{"formula": "Cu2Ag2Au3", "space_group": "Cmmm", "property": "Bader charges", "method": {"name": "r²SCAN, with Bader's analysis of the density", "program": "our DFT code", "known_error": "In our tests on over 100 crystals, our DFT code's and VASP's mean charges of an element differed by 0.01 e in the median, and by about 0.3 e at most, in perchlorates, where our DFT code's match a calculation with all the electrons."}, "notes": ["Sites are numbered by element in the order of the structure's list, and are given only where an element's atoms differ by 0.05 e or more.", "A Bader charge is not an oxidation state: in a salt it's usually smaller, and in an alloy it also counts how the atoms share the space.", "Our own script averages the atoms' charges, and gives any maximum of the density on a bond between two like atoms of a non-metal or metalloid to those atoms.", "Electrons between the atoms, as in an electride, count as an atom's unless the density has a maximum there.", "The values leave out spin–orbit coupling."], "values": {"mean_charges_e": {"Cu": 0.36, "Ag": 0.1, "Au": -0.31}, "charges_of_unlike_sites_e": {"Au1": -0.35, "Au2": -0.28}, "mean_basin_volumes_Å3": {"Cu": 11.0, "Ag": 17.6, "Au": 18.3}}, "structure": {"cell": {"a": 2.863, "b": 27.69, "c": 2.827}, "sites": [["Cu", "4i", 0, 0.0648, 0], ["Ag", "4i", 0, 0.2065, 0], ["Au", "2c", 0.5, 0, 0.5], ["Au", "4j", 0, 0.3708, 0.5]], "relaxed_in": "r²SCAN", "starting_structure": "a calculated one from the Alexandria database"}, "ground_state": {"method": "r²SCAN", "program": "our DFT code", "energy_above_hull_meV_per_atom": 40, "magnetic_order": "none"}, "run_times": {"this_property": ["Our DFT code, r²SCAN single point with Bader charges (7 atoms, 784 k-points): 41 s on 4 vCPUs (AMD EPYC)."]}}